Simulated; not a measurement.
{"material": "Tl on CdS(000-1)", "family": "semiconductors under one contact", "design": {"semiconductor": "CdS", "face": "(000-1)", "contact": "Tl"}, "name": "Tl on CdS(000-1)", "semiconductor": "CdS", "semiconductor_face": "(000-1)", "contact": "Tl", "contact_structure": "hcp", "contact_space_group": "P6_3/mmc", "spin": "none, so any magnetic order is left out", "terminating_element": null, "segregated_element": null, "method": "Periodic cells of alternating semiconductor and contact, each with two interfaces and its own orientation of the contact, which takes the strain. The learned potential PET-MAD chose each cell's endings and arrangement. Our DFT code then relaxed all but the semiconductor's middle in r²SCAN (PAW, 480 eV). A barrier joins r²SCAN's Fermi level to the bulk's HSE06 band edges through the electrostatic potential in that middle, with spin–orbit coupling in the valence edge. It is the named face's, and the interface energy is the mean of that face's and the opposite one's. The interface energy is against the bulk semiconductor and the strained contact, whose strain energy is the learned potential's, at the chemical potentials given, which are in the middle of any range that is left free, and against the pure element for any added atoms. That with no reservoir has each cell at the potentials that favour it least, of those that the two crystals allow. A relaxation has settled once its forces are under 0.12 eV/Å and the next step promises under 0.03 eV, or once they are under 0.35 eV/Å and two steps have gained under 0.03 eV.", "check_against_measurements": {"summary": "The calculated electron barriers were compared with 84 published values, for cleanly laid metals and a few silicides on 16 semiconductors, and their difference between two semiconductors under one contact was 0.42 eV off (root mean square), or 0.38 eV without two partly finished cases. Diamond, SiC, GaN and ZnO were then set aside, as their barriers had been 0.6 to 1.2 eV off in separate checks of changing the contact, and on the other eleven it was 0.30 eV off, against 0.58 eV for predicting none, with barriers that were 0.16 eV too low on average, and nearly 0.4 eV on ZnS, ZnTe and CdTe. The difference between two contacts on one III–V crystal was worse than predicting none, and so was that between two nitrides or other such compounds on Si or Ge. On Ge, counting a later comparison, six of the seven contacts that were calculated under 0.35 eV measure 0.49 to 0.60. The ordered alloys, InAs, GaSb, AlSb, AlP, BP, BAs, BeTe, CdSe, the polar faces of CdS, compound contacts on any of these but Si and Ge, hole barriers, interface energies and the effect of changing the face are unchecked.", "properties": {"electron barrier": {"bar": "missed, with an error in a change of 0.42 eV, against a bar of 0.40 and 1.50 for predicting no change, once two partly finished cases are counted", "least_change_taken_as_resolved": "0.45 eV"}}, "failed": {"a barrier's change between two contacts on one III–V crystal": "an error in a change of 0.22 eV, against a bar of 0.40 and 0.17 for predicting no change", "a barrier's change between two nitrides or other such compounds on Si or Ge": "an error in a change of 0.36 eV, against a bar of 0.40 and 0.26 for predicting no change"}}, "notes": ["on this polar face the barrier is rough, as the potential's slope in the semiconductor's middle is followed in a straight line to the face", "every interface is clean and at 0 K; the search lets the outer 3 to 4 Å of each crystal mix, which for a reactive metal can take up most or all of the contact, as that may be only 11 Å thick", "the search is short and can miss the lowest arrangement, and the barriers have no image lowering or band bending", "the k-mesh is shifted to leave out the zone's centre, so states at a band's very edge aren't sampled; a negative barrier means that the Fermi level lies in the band, and its size is rough", "VASP supplied the band edges' small steps from the k-mesh to the true extrema, and the spin–orbit shift", "the search could add or remove outer atoms, so the element that meets the contact needn't be the one that usually ends this face"], "caution": "Some of these results are doubtful; see the notes after them.", "electron_barrier_eV": 0.74, "hole_barrier_eV": 1.42, "hse06_band_gap_eV": 2.16, "interface_energy_J_per_m2": 0.16, "interface_energy_with_no_reservoir_J_per_m2": 0.73, "values_are": "means over the cells", "cells_without_a_result": 0, "barrier_standard_error_eV": 0.14, "barrier_standard_error_is": "from the 0.14 eV by which such a contact's cells usually scatter", "chemical_potentials_against_the_elements_eV": {"Cd": -0.81, "S": -0.81, "Tl": 0.0}, "cells": [{"contact_face": "(0001)", "contact_strains_percent": [2.2, 2.2], "area_angstrom2": 45.2, "formula": "Cd21S25Tl22", "electron_barrier_eV": 0.74, "hole_barrier_eV": 1.42, "interface_energy_J_per_m2": 0.16, "rough_electron_barrier_at_the_opposite_face_eV": -0.45, "depth_of_the_deepest_atom_whose_bonding_differs_from_the_bulks_angstrom": 3.7, "k_mesh": [4, 4, 1], "largest_force_eV_per_angstrom": 0.06, "relaxation_settled": true, "thickest_mixed_layer_angstrom": 1.8, "contact_atoms": 22, "contact_atoms_over_3.6_angstrom_from_the_semiconductors": 13, "structure_from_the_learned_potential": {"lattice_angstrom": [[6.256, 3.612, 0.0], [-6.256, 3.612, 0.0], [-0.74, 0.997, 41.81]], "species": ["Tl", "Tl", "Tl", "Tl", "Tl", "Tl", "S", "S", "Tl", "Cd", "Cd", "Cd", "S", "S", "S", "Cd", "Cd", "Cd", "S", "S", "S", "Cd", "Cd", "Cd", "S", "S", "S", "Cd", "Cd", "Cd", "S", "S", "S", "Cd", "Cd", "Cd", "S", "S", "S", "Cd", "Cd", "Cd", "S", "S", "S", "Cd", "Cd", "Cd", "S", "S", "S", "Tl", "Tl", "Tl", "S", "S", "Tl", "Tl", "Tl", "Tl", "Tl", "Tl", "Tl", "Tl", "Tl", "Tl", "Tl", "Tl"], "cartesian_positions_angstrom": [[-1.374, 2.665, -15.466], [-1.237, 6.042, -15.388], [1.933, 4.004, -15.4], [-4.575, 4.226, -14.943], [3.906, 4.909, -12.593], [0.259, 4.913, -12.539], [0.084, 0.339, -11.532], [-2.179, 3.918, -11.527], [2.101, 2.202, -11.256], [-0.017, 7.207, -9.054], [-2.055, 3.589, -9.049], [2.091, 3.602, -8.444], [-0.029, 4.842, -8.097], [-2.043, 1.227, -8.092], [-4.164, 4.739, -8.057], [-4.17, 4.816, -5.5], [-2.085, 1.204, -5.5], [0.0, 4.816, -5.5], [-2.085, 3.612, -4.666], [0.0, 0.0, -4.666], [2.085, 3.612, -4.666], [-2.085, 3.612, -2.112], [0.0, 0.0, -2.112], [2.085, 3.612, -2.112], [-4.17, 4.816, -1.277], [-2.085, 1.204, -1.277], [0.0, 4.816, -1.277], [-4.17, 4.816, 1.277], [-2.085, 1.204, 1.277], [0.0, 4.816, 1.277], [-2.085, 3.612, 2.112], [0.0, 0.0, 2.112], [2.085, 3.612, 2.112], [-2.085, 3.612, 4.666], [0.0, 0.0, 4.666], [2.085, 3.612, 4.666], [-4.17, 4.816, 5.5], [-2.085, 1.204, 5.5], [0.0, 4.816, 5.5], [4.144, 4.801, 8.052], [2.077, 1.219, 8.053], [0.01, 4.801, 8.053], [-2.093, 3.608, 8.835], [-0.008, 7.22, 8.834], [2.077, 3.608, 8.931], [-2.108, 3.604, 11.36], [6.232, 3.605, 11.359], [2.064, 3.603, 11.485], [-0.073, 4.838, 12.332], [-4.193, 4.747, 12.337], [4.199, 4.838, 12.339], [0.079, 2.461, 14.519], [2.05, 5.893, 14.52], [4.004, 2.486, 14.557], [-2.116, 3.618, 16.291], [6.215, 3.6, 16.306], [-1.273, 1.7, 18.191], [-4.194, 3.851, 18.194], [-0.803, 5.258, 18.211], [2.104, 3.571, 18.349], [0.825, 1.752, 21.072], [-2.224, 3.551, 21.183], [4.244, 3.389, 21.02], [1.239, 5.298, 21.093], [2.215, 3.17, 23.777], [-0.864, 5.216, 23.673], [-1.181, 1.678, 23.843], [-4.383, 3.49, 23.897]]}, "structure_relaxed_in_r2scan": {"lattice_angstrom": [[6.256, 3.612, 0.0], [-6.256, 3.612, 0.0], [-0.867, 0.966, 41.791]], "species": ["Tl", "Tl", "Tl", "Tl", "Tl", "Tl", "S", "S", "Tl", "Cd", "Cd", "Cd", "S", "S", "S", "Cd", "Cd", "Cd", "S", "S", "S", "Cd", "Cd", "Cd", "S", "S", "S", "Cd", "Cd", "Cd", "S", "S", "S", "Cd", "Cd", "Cd", "S", "S", "S", "Cd", "Cd", "Cd", "S", "S", "S", "Cd", "Cd", "Cd", "S", "S", "S", "Tl", "Tl", "Tl", "S", "S", "Tl", "Tl", "Tl", "Tl", "Tl", "Tl", "Tl", "Tl", "Tl", "Tl", "Tl", "Tl"], "cartesian_positions_angstrom": [[-1.39, 2.677, -15.452], [-1.355, 6.054, -15.28], [1.978, 4.151, -15.487], [-4.631, 4.393, -14.979], [3.843, 4.856, -12.528], [0.34, 4.881, -12.51], [0.065, 0.29, -11.506], [-2.146, 3.886, -11.524], [2.094, 2.124, -11.316], [-0.021, 7.208, -9.029], [-2.053, 3.592, -9.049], [2.088, 3.581, -8.576], [-0.016, 4.827, -8.082], [-2.065, 1.217, -8.081], [-4.162, 4.732, -8.039], [-4.17, 4.816, -5.5], [-2.085, 1.204, -5.5], [0.0, 4.816, -5.5], [-2.085, 3.612, -4.666], [0.0, 0.0, -4.666], [2.085, 3.612, -4.666], [-2.085, 3.612, -2.112], [0.0, 0.0, -2.112], [2.085, 3.612, -2.112], [-4.17, 4.816, -1.277], [-2.085, 1.204, -1.277], [0.0, 4.816, -1.277], [-4.17, 4.816, 1.277], [-2.085, 1.204, 1.277], [0.0, 4.816, 1.277], [-2.085, 3.612, 2.112], [0.0, 0.0, 2.112], [2.085, 3.612, 2.112], [-2.085, 3.612, 4.666], [0.0, 0.0, 4.666], [2.085, 3.612, 4.666], [-4.17, 4.816, 5.5], [-2.085, 1.204, 5.5], [0.0, 4.816, 5.5], [4.158, 4.806, 8.059], [2.083, 1.21, 8.059], [0.007, 4.804, 8.061], [-2.088, 3.606, 8.845], [-0.004, 7.218, 8.84], [2.084, 3.605, 8.901], [-2.089, 3.606, 11.391], [6.245, 3.601, 11.384], [2.078, 3.604, 11.46], [-0.038, 4.829, 12.312], [-4.176, 4.762, 12.324], [4.206, 4.827, 12.33], [0.055, 2.474, 14.545], [2.032, 5.933, 14.506], [3.886, 2.554, 14.7], [-2.107, 3.644, 16.325], [6.195, 3.589, 16.27], [-1.268, 1.648, 18.196], [-4.21, 3.698, 18.2], [-0.761, 5.217, 18.26], [2.163, 3.511, 18.568], [0.852, 1.714, 21.022], [-2.166, 3.532, 21.298], [4.245, 3.374, 21.053], [1.259, 5.317, 21.235], [2.131, 3.254, 23.667], [-0.835, 5.258, 23.703], [-1.15, 1.648, 23.873], [-4.356, 3.695, 23.791]]}}], "notes_on_the_results": {"notes": ["in cell 1 the two interfaces together are rich in the semiconductor's anions, as the search could choose among a face's endings and add atoms; a real contact with fewer to draw on could have another barrier", "in its cell the two crystals have mixed, so the interface isn't abrupt: the barrier there is that of the mixed layer found, and not of the contact's own crystal and face, and the interface energy includes the heat of that reaction, as far as this thin cell and short search let it go", "the search could add or remove atoms at the chemical potentials given, as if from a reservoir, and the interface energy includes what that gained; had the two crystals been their only source, with pure elements left over, the same cells would give 0.73 J/m², or less if those elements reacted in turn", "the calculated gap is 0.2 to 0.4 eV narrower than the measured one"]}, "run_times": ["structure search with the learned potential PET-MAD (68 atoms): 304 s on 16 vCPUs (AMD EPYC).", "r²SCAN relaxation in our DFT code (68 atoms): 88 s on 16 vCPUs (Intel Xeon).", "r²SCAN single point in our DFT code (68 atoms): 159 s on 16 vCPUs (AMD EPYC)."]}